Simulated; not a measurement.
{"material": "amorphous As₃₇S₃₉Se₂₄", "nominal_atomic_percent": {"As": 37.0, "S": 39.0, "Se": 24.0}, "how_its_cells_were_made": "A learned potential (a NEP) cooled 6 melts of about 99 atoms (starting temperature 1200 K) at 0.7 K/ps, under 0.3 GPa, and another, PET-MAD, annealed them. VASP, in r²SCAN+rVV10 without spin, then relaxed each glass's atoms and volume at 0 K. The melts were cooled under a load, which was chosen to bring six trial glasses near their measured densities. So fast a quench leaves more disorder than a real glass has, and the composition may really crystallise or unmix.", "cell": "Number 1 of 5. One cell's values scatter about the glass's.", "atoms_in_the_cell": {"As": 36, "S": 38, "Se": 24}, "structure": {"method": "A learned potential's quench, last relaxed in r²SCAN+rVV10 by our DFT code.", "cubic_cell_side_angstrom": 13.999, "positions_angstrom": {"As": [[7.72, 13.17, 8.25], [7.98, 0.44, 1.68], [13.33, 2.33, 8.1], [4.91, 6.86, 0.75], [7.25, 5.53, 7.82], [12.72, 5.58, 0.56], [8.28, 6.92, 0.22], [1.24, 5.68, 5.64], [2.76, 3.57, 8.22], [10.32, 3.55, 1.74], [0.13, 8.99, 4.51], [8.05, 3.82, 4.73], [5.76, 8.11, 11.29], [1.05, 1.64, 4.69], [1.78, 11.32, 2.18], [7.34, 12.81, 5.04], [4.58, 3.44, 1.6], [3.17, 13.17, 5.07], [7.23, 1.79, 10.47], [11.63, 10.03, 6.29], [9.61, 2.89, 8.24], [3.3, 8.31, 2.12], [4.01, 10.61, 11.21], [4.31, 3.91, 4.95], [7.7, 7.12, 4.3], [12.54, 7.76, 8.8], [0.91, 7.26, 10.71], [12.59, 12.27, 1.13], [4.82, 13.55, 11.82], [12.95, 4.51, 11.45], [13.6, 12.73, 8.72], [5.57, 8.97, 6.42], [1.16, 13.46, 11.39], [3.43, 3.06, 12.35], [8.69, 11.18, 2.18], [11.46, 8.88, 0.38]], "S": [[6.16, 12.19, 6.89], [13.16, 12.48, 10.94], [7.05, 13.89, 11.73], [1.35, 8.13, 0.92], [11.67, 3.87, 8.48], [3.87, 1.36, 10.86], [1.36, 0.06, 9.2], [1.06, 13.67, 5.83], [13.7, 3.02, 5.92], [4.65, 4.03, 9.55], [2.87, 5.61, 7.24], [6.56, 1.12, 8.4], [9.86, 10.04, 13.26], [5.38, 5.88, 9.17], [5.51, 4.01, 12.7], [13.85, 10.51, 6.21], [6.07, 10.21, 12.09], [6.66, 8.29, 1.06], [4.84, 2.21, 3.48], [0.35, 4.72, 13.27], [12.44, 4.12, 2.29], [9.25, 1.0, 13.77], [4.27, 8.89, 9.73], [0.54, 5.09, 9.92], [9.03, 13.49, 6.39], [10.98, 1.67, 0.63], [7.87, 7.64, 8.52], [11.37, 9.69, 8.51], [1.95, 7.81, 5.25], [8.06, 10.72, 4.33], [2.34, 4.56, 3.95], [5.69, 6.94, 5.38], [0.65, 11.87, 0.27], [0.74, 8.39, 8.76], [12.83, 2.22, 11.27], [4.55, 12.38, 9.89], [8.58, 4.56, 9.41], [11.89, 10.29, 2.1]], "Se": [[6.86, 12.38, 1.13], [8.01, 9.01, 6.79], [3.73, 2.18, 6.49], [12.6, 7.84, 11.23], [9.72, 13.28, 2.86], [9.81, 2.45, 3.84], [13.17, 12.75, 3.42], [12.01, 0.36, 7.73], [9.6, 1.38, 10.14], [13.24, 1.07, 3.08], [0.06, 6.8, 2.16], [9.32, 5.74, 5.51], [2.92, 13.41, 2.67], [0.41, 1.43, 12.61], [12.13, 7.84, 5.32], [2.9, 10.78, 5.31], [6.54, 2.88, 0.31], [5.07, 10.33, 4.45], [7.22, 5.15, 2.89], [3.19, 1.85, 0.4], [9.11, 8.21, 12.3], [9.99, 7.51, 1.79], [3.68, 10.35, 0.97], [3.88, 7.36, 12.64]]}}, "density": {"method": "The volume that VASP's r²SCAN+rVV10 gave after the learned potential's quench.", "known_error": "It was about 4% under the measured density in 32 chalcogenide glasses and films.", "g_per_cm3": 3.52}, "thermal_conductivity": {"method": "Calculated by the harmonic theory of Allen and Feldman, in r²SCAN+rVV10 without spin, by our plane-wave PAW DFT code. That relaxed the cell's atoms again at its volume, to 0.003 eV/Å, and found its force constants by perturbation theory, at 300 eV and Γ. They were interpolated to 4×4×4 wavevectors, with the long-ranged forces of the Born charges. A mode's diffusivity sums its couplings to the others by the heat flux, and we gave that sum's delta function a Gaussian's standard deviation of 0.51 meV, which is four spacings of the lower half of the modes. The modes have Bose–Einstein statistics, and the structure is frozen at every temperature. Anharmonicity, the long free paths of sound waves, any electrons' heat and a film's interfaces are left out.", "known_error": "It usually reads low, and it failed its check on changes. For about 35 chalcogenide glasses and films at room temperature, it gave a median of about 0.75 of the measured value, and 0.6 to 1.15 for eight in ten. Most bulk selenides read about 0.7, as did Ge₂Sb₂Te₅, the best-measured film, while one laboratory's films and two Te-rich glasses mostly read high. It followed the changes among bulk Ge–Ga–Se glasses, but among like tellurides it did worse than assuming none. Other temperatures are unchecked, and many such glasses soften or crystallise below 600 K.", "at_300_k_w_per_m_k": 0.155, "along_x_y_and_z_at_300_k_w_per_m_k": [0.139, 0.179, 0.148], "by_temperature_w_per_m_k": {"100 K": 0.135, "150 K": 0.146, "200 K": 0.151, "250 K": 0.154, "300 K": 0.155, "400 K": 0.157, "500 K": 0.158, "600 K": 0.159}}, "dielectric_response": {"method": "Perturbation theory in r²SCAN+rVV10 by our DFT code, on one shifted k-point, with the ions' part from the harmonic modes at Γ. One soft mode can dominate that part in a cell.", "known_error": "These weren't checked against measurements, and defect levels in a quenched cell's gap can inflate them. In 99 chalcogenide cells the electronic constant was a median 6% above that of a method in VASP, and the static one 9%.", "electronic_dielectric_constant": 6.62, "static_dielectric_constant": 8.99, "mean_born_charges_e": {"As": 1.84, "S": -1.24, "Se": -0.8}}, "notes_on_the_results": {"remarks": ["One melt gave no relaxation. The relaxation stalled."]}, "run_times": ["r²SCAN+rVV10 relaxation, perturbation theory with a field and Allen–Feldman sums in our DFT code (98 atoms): 726 s on 16 vCPUs (AMD EPYC)."]}